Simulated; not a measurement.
{"formula": "Mg4Au3Ga", "space_group": "P4/mmm", "property": "relaxed structure and formation energy", "method": {"name": "r²SCAN", "program": "dft", "known_error": "On alloys and other crystals with few anions or none in our tests, it missed measured formation enthalpies by 0.05 eV per atom and volumes by 1.5% on average. Its competing phases and elements may have used any of our builds. Put on one zero, their energies agreed within 0.13 meV per atom in nine of ten, but about one magnetic run in fifty ended in another state."}, "notes": ["A learned potential took the relaxation's first steps, and DFT finished it. No distortion of lower symmetry was looked for, except any that an order of spins or orbitals brings, so the crystal may be unstable against one.", "The values with spin–orbit coupling rest on a further run, with no atom moved. All the others leave it out.", "The hull is built from a list of measured and predicted phases of these elements, in the same method. Most of those were relaxed by a learned potential and then loosely by DFT, which in a few left the potential's cell as it was.", "In our tests the cohesive energies of 22 transition metals missed by 0.4 eV per atom on average, and a compound carries its elements' errors in proportion.", "The states at the Fermi level are averaged over about 0.1 eV.", "A label such as Mg1 counts that element's sites, in the structure's order.", "The formation energy is relative to hcp Mg, fcc Au and α-Ga.", "Our list of phases has no other structure of this formula, so none was compared."], "structure": {"cell": {"a": 3.296, "c": 13.082}, "sites": [["Mg", "2g", 0, 0, 0.1232], ["Mg", "2g", 0, 0, 0.3674], ["Au", "1c", 0.5, 0.5, 0], ["Au", "2h", 0.5, 0.5, 0.2484], ["Ga", "1d", 0.5, 0.5, 0.5]], "relaxed_in": "r²SCAN", "before_relaxation": {"source": "a calculated one from the Alexandria database", "space_group": "P4/mmm", "cell": {"a": 3.375, "c": 12.834}, "sites": [["Mg", "2g", 0, 0, 0.1243], ["Mg", "2g", 0, 0, 0.3713], ["Au", "1c", 0.5, 0.5, 0], ["Au", "2h", 0.5, 0.5, 0.2514], ["Ga", "1d", 0.5, 0.5, 0.5]]}}, "values": {"formation_energy_eV_per_atom": -0.491, "energy_above_hull_meV_per_atom": 24, "cohesive_energy_eV_per_atom": 2.98, "band_gap_eV": 0.0, "states_at_fermi_level_per_eV_per_atom": 0.29, "unenhanced_sommerfeld_coefficient_mJ_per_K2_per_mol_of_atoms": 0.69, "density_g_per_cm3": 8.86, "volume_Å3_per_atom": 17.76, "magnetic_order": "none", "formation_energy_with_spin_orbit_eV_per_atom": -0.498, "band_gap_with_spin_orbit_eV": 0.0, "states_at_fermi_level_with_spin_orbit_per_eV_per_atom": 0.29, "dimensions_of_bonding": 3, "is_polar": false, "nearest_neighbours_Å": {"Mg–Au": 2.8, "Mg–Ga": 2.91}, "neighbours": {"Mg1": "8 Au (4 at 2.83 and 4 at 2.85 Å) and 6 Mg (1 at 3.19, 1 at 3.22 and 4 at 3.30 Å)", "Mg2": "4 Au at 2.80 Å, 4 Ga at 2.91 Å and 5 Mg (1 at 3.19 and 4 at 3.30 Å)", "Au1": "8 Mg at 2.83 Å and 6 Au (2 at 3.25 and 4 at 3.30 Å)", "Au2": "8 Mg (4 at 2.80 and 4 at 2.85 Å), 5 Au (1 at 3.25 and 4 at 3.30 Å) and 1 Ga at 3.29 Å", "Ga": "8 Mg at 2.91 Å, 2 Au at 3.29 Å and 4 Ga at 3.30 Å"}, "lowest_mixture_of_other_formulas": [{"formula": "Mg5Au3", "space_group": "I4/mcm", "share_of_atoms": 0.5, "formation_energy_eV_per_atom": -0.542, "structure_is_from": "Alexandria"}, {"formula": "MgAuGa", "space_group": "P-62m", "share_of_atoms": 0.375, "formation_energy_eV_per_atom": -0.447, "structure_is_from": "the Materials Project"}, {"formula": "MgAu", "space_group": "Pm-3m", "share_of_atoms": 0.125, "formation_energy_eV_per_atom": -0.61, "structure_is_from": "the Materials Project"}], "energy_above_that_mixture_meV_per_atom": 24}, "notes_on_the_results": {"notes": ["The relaxed crystal is itself among the listed phases, one from Alexandria.", "No lower state came from starting with parallel spins."]}, "run_times": {"relaxation_and_ground_state": ["The learned potential PET-MAD, first guess at the structure, which DFT may not use (8 atoms): 10 s on 4 vCPUs (Intel Xeon).", "r²SCAN single point, 5 runs (8 atoms): from 8 s (256 k-points, light settings) to 20 s (676 k-points) on 4 vCPUs (AMD EPYC), summing to 68 s.", "r²SCAN relaxation (8 atoms, 256 k-points, 8 steps): 23 s on 4 vCPUs (AMD EPYC).", "r²SCAN single point with band energies (8 atoms, 288 k-points, bands at 169 k-points): 21 s on 4 vCPUs (AMD EPYC).", "r²SCAN single point with density of states (8 atoms, 243 k-points, 1,944-point k-mesh for the density of states): 13 s on 4 vCPUs (AMD EPYC).", "r²SCAN+SOC single point with density of states (8 atoms, 243 k-points, 1,944-point k-mesh for the density of states): 22 s on 16 vCPUs (AMD EPYC).", "Together these used 15 vCPU-minutes."]}}